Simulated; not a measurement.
{"series": "Guests making the same hops into vacancies of amorphous Ta₅₀Si₂₀N₃₀, in which only the guest changes", "guest": "Sb", "host": "amorphous Ta₅₀Si₂₀N₃₀", "what": "One Sb atom on a site of Ta, hopping into a vacancy of that site's element beside it. A real glass needn't diffuse by vacancies, which can close up, above all when it's warm.", "method": "Plane-wave PAW DFT in our DFT code, in neutral cells at the host's own lattice, with a Gaussian smearing of 0.1 eV and no vibrational terms. r²SCAN relaxed the atoms to about 0.025 eV/Å, and ran climbing-image elastic bands to 0.06, at the one k-point (¼, ¼, ¼) and without the program's default test that a top has only one unstable direction. Its energies are single points with a search for lower electronic states, on a shifted 2×2×2 mesh, with a smooth cutoff centred on 510 eV, and are extrapolated to no smearing. PBEsol and RPBE have the same structures, scaled to the host's volume in that functional, with no relaxation or search of their own, so a very low barrier can come out negative. They start from r²SCAN's state, or for a foreign guest from V to Ni afresh, with a moment on it.", "search": "The learned potential PET-MAD-S 1.6 tried 24 random vacancies, each with up to three of its nearest like atoms. 23 stayed open at both ends of a hop with a barrier, and each took its easiest such hop. r²SCAN ran 12 of them for the host's own atom, and these are among those that it confirmed. So they aren't a fair sample of all its sites, and probably favour that atom over a guest. A guest starts from that atom's band. The potential also relaxed three bowed paths for it, and r²SCAN ran the lowest that went another way, if that was about as low. Other neighbours' hops, and the vacancy's way back round the guest, weren't tried.", "definitions": "The substitution energy is that of exchanging a host atom for the guest, with both elements as reservoirs. It and the binding count from any lower state to which the host relaxed once its atom was put back (host_settled_by_eV). A vacancy's formation energy is against its own element too. The binding is positive where the guest makes the vacancy cheaper to form. The barrier is the path's top over its start. The activation over the host's own atom is the guest's barrier, less that atom's on the same hop and less the binding. An element's reference is its crystal, relaxed in each functional: rhombohedral Sb; body-centred cubic Ta. A rate is (kT/h) exp(−barrier/kT), with that prefactor assumed, for a guest that is already at the start. It ignores the hop back, and so is no rate of diffusion. Neighbours lie within 0.45 Å of the sum of the two covalent radii. Charges and volumes are Bader's, and are null where the program warned of unstable basins at or beside the guest, and for Be, whose charges proved erratic. Moments are Hirshfeld's, and in a host that is otherwise no magnet a small one on the cell alone may be an artefact. atoms_near lists those within 3.6 Å of the guest, by their x, y and z from it in Å. band is at the one k-point, and gives each image's distance of the guest from its start in Å, and its energy in eV. Of the other bands, an unfinished one was usually stopped as too high, so its top is no saddle, and one to no well ends under 0.05 eV below its top. band's_warnings are the program's own codes. estimated_change_at_a_relaxed_volume_eV comes from the pressures and the bulk modulus, and isn't included in any value.", "lab_check": "This sort of host hasn't been checked. In metallic glasses, changes between guests in the main method's mean activation over the host's own atom missed those in measured activation energies of diffusion by 105% of their size.", "known_errors": "Sites differ, and one guest's barriers in one host scatter by a median 60% of their mean. A missed path leaves a barrier too high. Twice as many bowed paths from another seed moved 48 barriers by a mean of 0.000 eV (0.0% of their mean size). Going from the one k-point to the mesh moved 1309 barriers of voids and vacancies by a mean of 0.05 eV (5% of their mean size), and a 3×3×3 mesh then moved 16 voids' barriers by a mean of 0.02 eV (1% of their mean size). VASP's r²SCAN, on the same structures, differed from 23 barriers by a mean of 0.005 eV (0.5% of their mean size). The test of a top's order left 13 voids' barriers unchanged, 12 of them in metallic glasses. Three more, in trial cells of nitrides, gave no comparison, as the repeat found a lower start. No larger cell was tried.", "the_host": {"cells": "3 periodic cells with no surface, chosen from four or five for a low energy and no strong Bragg peak, though so small a cell can be partly ordered or demixed. Learned potentials quenched them from the melt (NEP89, under 1 GPa, at about 9, 30 and 100 K/ps), with springs to keep hot anions from pairing. The learned PET-MAD-S 1.6 annealed each briefly and kept whichever of 750 or more local disturbances, swaps of unlike atoms among them, lowered it, and r²SCAN relaxed it to about zero stress. Such a glass can still settle further, and a deposited film can be more porous, less pure or crystalline.", "atoms_in_a_cell": {"N": 33, "Si": 22, "Ta": 55}, "in_r²SCAN_without_spin": {"density_g_cm3": 12.28, "one_cell's_rough_bulk_modulus_GPa": 220, "states_at_the_Fermi_level_per_eV_and_atom": 0.37, "mean_Bader_charges_e": {"N": -1.72, "Si": -0.85, "Ta": 1.37}}}, "over_the_hops": {"on_Ta_sites": {"substitution_energy_eV": {"count": 4, "mean": {"r²SCAN": 3.14, "PBEsol": 2.85, "RPBE": 2.84}, "r²SCAN's_range": [2.42, 3.57], "r²SCAN's_standard_error": 0.25, "methods'_agreement_beyond_0.05_eV": {"on_each_member's_sign": {"agree": 4, "disagree": 0}, "on_each_pair's_order": {"agree": 6, "disagree": 0}}}, "binding_to_the_vacancy_eV": {"count": 3, "mean": {"r²SCAN": 0.88, "PBEsol": 0.84, "RPBE": 0.82}, "r²SCAN's_range": [0.68, 1.07], "r²SCAN's_standard_error": 0.11, "methods'_agreement_beyond_0.05_eV": {"on_each_member's_sign": {"agree": 3, "disagree": 0}, "on_each_pair's_order": {"agree": 3, "disagree": 0}}}, "barrier_eV": {"count": 3, "mean": {"r²SCAN": 0.37, "PBEsol": 0.35, "RPBE": 0.33}, "r²SCAN's_range": [0.22, 0.47], "r²SCAN's_standard_error": 0.08, "methods'_agreement_beyond_0.05_eV": {"on_each_member's_sign": {"agree": 3, "disagree": 0}, "on_each_pair's_order": {"agree": 2, "disagree": 0, "too_close_to_tell": 1}}}, "activation_over_the_host's_own_atom_eV": {"count": 3, "mean": {"r²SCAN": -2.31, "PBEsol": -2.25, "RPBE": -2.11}, "r²SCAN's_range": [-2.48, -2.06], "r²SCAN's_standard_error": 0.13, "methods'_agreement_beyond_0.05_eV": {"on_each_member's_sign": {"agree": 3, "disagree": 0}, "on_each_pair's_order": {"agree": 3, "disagree": 0}}}}}, "hops": [{"hop": 1, "cell": 1, "between_sites_of": "Ta", "doubts": ["At the start, the guest lies over 1 Å from its place in the hop of the host's own atom."], "barrier_eV": {"r²SCAN": 0.42, "PBEsol": 0.36, "RPBE": 0.35}, "end_over_start_eV": {"r²SCAN": 0.35, "PBEsol": 0.33, "RPBE": 0.31}, "substitution_energy_eV": {"r²SCAN": 3.35, "PBEsol": 2.97, "RPBE": 3.04}, "binding_to_the_vacancy_eV": {"r²SCAN": 1.07, "PBEsol": 1.09, "RPBE": 1.02}, "activation_over_the_host's_own_atom_eV": {"r²SCAN": -2.48, "PBEsol": -2.38, "RPBE": -2.28}, "barrier_of_the_host's_own_atom_eV": {"r²SCAN": 1.83, "PBEsol": 1.65, "RPBE": 1.61}, "vacancy's_formation_energy_with_no_guest_eV": {"r²SCAN": 1.97, "PBEsol": 2.22, "RPBE": 1.62}, "log10_of_the_hop's_rate_per_s": {"100 °C": {"r²SCAN": 7.2, "PBEsol": 8.0, "RPBE": 8.2, "spread": 1.0}, "400 °C": {"r²SCAN": 10.0, "PBEsol": 10.5, "RPBE": 10.5, "spread": 0.5}}, "in_r²SCAN": {"with_no_vacancy": {"distance_from_the_site_Å": 0.6, "neighbours": {"Si": {"count": 1, "shortest_Å": 2.64, "mean_Å": 2.64}, "Ta": {"count": 7, "shortest_Å": 2.7, "mean_Å": 3.09}}, "charge_e": -0.45, "volume_Å³": 22.7, "moment_μB": 0.0}, "at_the_start": {"neighbours": {"Si": {"count": 1, "shortest_Å": 2.82, "mean_Å": 2.82}, "Ta": {"count": 5, "shortest_Å": 2.78, "mean_Å": 3.0}}, "charge_e": -0.38, "volume_Å³": 25.1, "moment_μB": 0.0, "atoms_near": "Ta 2.02 -1.01 -1.63; Si 2.32 -0.88 1.34; Ta 0.39 -2.72 0.73; Ta 2.37 1.57 0.31; N -2.42 1.52 -0.23; Ta -0.91 2.77 -0.96; Si -2.26 -1.43 1.62; N 1.16 2.15 1.99; Si -0.11 -0.58 -3.29; Ta 0.98 1.75 -2.82; N 2.73 0.99 -1.91; N -3.06 -1.19 -1.26; Si -0.81 -0.48 3.41"}, "at_the_top": {"neighbours": {"Ta": {"count": 7, "shortest_Å": 2.76, "mean_Å": 3.17}}, "charge_e": -0.26, "volume_Å³": 24.9, "moment_μB": 0.0, "atoms_near": "Ta 2.48 -0.56 -1.06; Ta 0.83 -2.37 1.31; N -2.06 1.96 0.30; N -2.78 -0.74 -0.71; Si 0.28 -0.03 -2.98; Si -1.95 -0.95 2.18; Ta -1.85 -2.47 -0.14; Si 2.68 -0.46 1.76; Ta 0.35 -2.45 -2.09; Ta -0.59 3.24 -0.46; Ta 2.69 1.98 0.84; Si -1.24 1.80 -2.68; Ta 1.33 2.26 -2.34; Ta -2.17 -0.81 -2.74"}, "moving_most_across_the_top": "the guest", "at_the_end": {"neighbours": {"Si": {"count": 1, "shortest_Å": 2.82, "mean_Å": 2.82}, "Ta": {"count": 7, "shortest_Å": 2.76, "mean_Å": 3.08}}, "charge_e": -0.32, "volume_Å³": 24.4, "moment_μB": 0.0}, "jump_Å": 1.2, "neighbours_left_behind": 2, "other_atoms_that_moved_over_1_Å": [], "band": [[0.0, 0.0], [0.1, 0.04], [0.3, 0.18], [0.5, 0.33], [0.8, 0.39], [1.1, 0.35], [1.2, 0.33]], "moved_with_spin": false, "rise_in_the_cell's_pressure_from_start_to_top_GPa": 0.02, "estimated_change_at_a_relaxed_volume_eV": {"barrier": 0.0}}}, {"hop": 2, "cell": 1, "between_sites_of": "Ta", "barrier_eV": {"r²SCAN": 0.47, "PBEsol": 0.54, "RPBE": 0.47}, "end_over_start_eV": {"r²SCAN": 0.31, "PBEsol": 0.33, "RPBE": 0.29}, "substitution_energy_eV": {"r²SCAN": 3.23, "PBEsol": 2.89, "RPBE": 2.86}, "binding_to_the_vacancy_eV": {"r²SCAN": 0.68, "PBEsol": 0.59, "RPBE": 0.64}, "activation_over_the_host's_own_atom_eV": {"r²SCAN": -2.38, "PBEsol": -2.22, "RPBE": -2.13}, "barrier_of_the_host's_own_atom_eV": {"r²SCAN": 2.17, "PBEsol": 2.18, "RPBE": 1.96}, "vacancy's_formation_energy_with_no_guest_eV": {"r²SCAN": 1.05, "PBEsol": 1.35, "RPBE": 0.87}, "log10_of_the_hop's_rate_per_s": {"100 °C": {"r²SCAN": 6.5, "PBEsol": 5.6, "RPBE": 6.6, "spread": 1.0}, "400 °C": {"r²SCAN": 9.6, "PBEsol": 9.1, "RPBE": 9.7, "spread": 0.6}}, "in_r²SCAN": {"with_no_vacancy": {"distance_from_the_site_Å": 0.2, "neighbours": {"N": {"count": 1, "shortest_Å": 2.24, "mean_Å": 2.24}, "Si": {"count": 3, "shortest_Å": 2.8, "mean_Å": 2.86}, "Ta": {"count": 8, "shortest_Å": 2.93, "mean_Å": 3.22}}, "charge_e": 0.29, "volume_Å³": 19.9, "moment_μB": 0.0}, "at_the_start": {"neighbours": {"N": {"count": 2, "shortest_Å": 2.32, "mean_Å": 2.37}, "Si": {"count": 3, "shortest_Å": 2.7, "mean_Å": 2.79}, "Ta": {"count": 7, "shortest_Å": 3.22, "mean_Å": 3.39}}, "charge_e": 0.48, "volume_Å³": 21.7, "moment_μB": 0.0, "atoms_near": "N -0.54 1.80 -1.35; N 1.08 -1.41 1.66; Si -2.29 -0.91 1.10; Si -0.81 1.50 2.16; Si -1.25 -2.51 -0.82; N 1.95 -2.25 -1.17; Ta 1.95 0.43 2.52; Ta 0.02 0.76 -3.15; Ta -1.39 3.05 0.16; Si 3.27 0.91 0.27; Ta 1.31 2.85 -1.42; Ta -0.46 -1.22 3.19; Ta 0.53 -2.18 -2.69; Ta 3.02 -1.61 0.76; N 2.08 1.24 -2.57"}, "at_the_top": {"neighbours": {"N": {"count": 1, "shortest_Å": 2.38, "mean_Å": 2.38}, "Si": {"count": 3, "shortest_Å": 2.56, "mean_Å": 2.7}, "Ta": {"count": 3, "shortest_Å": 3.12, "mean_Å": 3.22}}, "charge_e": 0.26, "volume_Å³": 24.1, "moment_μB": 0.0, "atoms_near": "N 0.67 2.04 -1.03; Si -1.52 -0.76 1.91; Si 0.00 -2.57 -0.55; Si 0.39 1.50 2.46; Ta 1.19 0.82 -2.76; N 0.05 -0.92 -3.00; Si -2.53 1.89 -0.04; Ta -0.20 3.15 0.55; Ta -2.51 -2.19 -0.02; N 2.29 -1.31 2.08"}, "moving_most_across_the_top": "the guest", "at_the_end": {"neighbours": {"Si": {"count": 4, "shortest_Å": 2.59, "mean_Å": 2.68}, "Ta": {"count": 4, "shortest_Å": 2.82, "mean_Å": 3.17}}, "charge_e": 0.1, "volume_Å³": 22.0, "moment_μB": 0.0}, "jump_Å": 2.44, "neighbours_left_behind": 8, "other_atoms_that_moved_over_1_Å": [], "band": [[0.0, 0.0], [0.2, 0.07], [0.5, 0.24], [0.9, 0.44], [1.2, 0.48], [1.7, 0.39], [2.0, 0.31], [2.4, 0.29]], "moved_with_spin": false, "rise_in_the_cell's_pressure_from_start_to_top_GPa": 0.3, "estimated_change_at_a_relaxed_volume_eV": {"barrier": -0.01}}}, {"hop": 3, "cell": 2, "between_sites_of": "Ta", "doubts": ["Some of these results are doubtful; see the notes after them."], "barrier_eV": {"r²SCAN": 0.22, "PBEsol": 0.15, "RPBE": 0.17}, "end_over_start_eV": {"r²SCAN": -0.27, "PBEsol": -0.01, "RPBE": -0.39}, "substitution_energy_eV": {"r²SCAN": 3.57, "PBEsol": 3.37, "RPBE": 3.28}, "binding_to_the_vacancy_eV": {"r²SCAN": 0.88, "PBEsol": 0.84, "RPBE": 0.81}, "activation_over_the_host's_own_atom_eV": {"r²SCAN": -2.06, "PBEsol": -2.16, "RPBE": -1.93}, "barrier_of_the_host's_own_atom_eV": {"r²SCAN": 1.39, "PBEsol": 1.46, "RPBE": 1.3}, "vacancy's_formation_energy_with_no_guest_eV": {"r²SCAN": 1.2, "PBEsol": 1.54, "RPBE": 0.99}, "log10_of_the_hop's_rate_per_s": {"100 °C": {"r²SCAN": 10.0, "PBEsol": 10.9, "RPBE": 10.6, "spread": 0.9}, "400 °C": {"r²SCAN": 11.5, "PBEsol": 12.0, "RPBE": 11.9, "spread": 0.5}}, "in_r²SCAN": {"with_no_vacancy": {"distance_from_the_site_Å": 0.4, "neighbours": {"N": {"count": 2, "shortest_Å": 2.13, "mean_Å": 2.32}, "Si": {"count": 2, "shortest_Å": 2.61, "mean_Å": 2.65}, "Ta": {"count": 7, "shortest_Å": 2.69, "mean_Å": 3.14}}, "charge_e": 0.43, "volume_Å³": 18.0, "moment_μB": 0.0}, "at_the_start": {"neighbours": {"N": {"count": 2, "shortest_Å": 2.15, "mean_Å": 2.24}, "Si": {"count": 3, "shortest_Å": 2.54, "mean_Å": 2.71}, "Ta": {"count": 3, "shortest_Å": 2.9, "mean_Å": 3.21}}, "charge_e": 0.6, "volume_Å³": 20.7, "moment_μB": 0.0, "atoms_near": "N 0.89 -1.77 -0.85; N -0.94 1.88 0.99; Si 0.92 -0.34 2.35; Si -1.68 -0.25 -2.18; Si -0.01 1.56 -2.36; Ta -2.70 0.91 0.53; N 2.79 0.46 -0.95; Ta 2.79 1.24 0.98; Ta -0.43 -2.68 -2.26; Ta 2.71 -1.41 -1.82; N 1.97 2.97 0.14"}, "at_the_top": {"neighbours": {"N": {"count": 1, "shortest_Å": 2.09, "mean_Å": 2.09}, "Si": {"count": 2, "shortest_Å": 2.46, "mean_Å": 2.64}, "Ta": {"count": 4, "shortest_Å": 2.84, "mean_Å": 3.3}}, "charge_e": 0.58, "volume_Å³": 21.0, "moment_μB": 0.0, "atoms_near": "N 1.20 -1.24 -1.17; Si 1.29 0.32 2.07; N -0.66 2.39 0.73; Si -1.36 0.29 -2.45; Ta -2.41 1.48 0.27; Si 0.46 -2.15 2.04; Si 0.22 2.11 -2.53; N -1.66 -2.64 -1.19; Ta -0.13 -2.14 -2.56; N -3.36 -0.55 0.27; N 3.06 0.98 -1.16; Ta 2.00 -2.85 -0.09; Ta -0.92 1.52 3.03"}, "moving_most_across_the_top": "the guest", "at_the_end": {"neighbours": {"Si": {"count": 1, "shortest_Å": 2.56, "mean_Å": 2.56}, "Ta": {"count": 6, "shortest_Å": 2.89, "mean_Å": 3.15}}, "charge_e": -0.21, "volume_Å³": 24.8, "moment_μB": 0.0}, "jump_Å": 2.1, "neighbours_left_behind": 6, "other_atoms_that_moved_over_1_Å": [], "band": [[0.0, 0.0], [0.7, 0.27], [1.2, 0.03], [1.7, -0.17], [2.0, -0.33], [2.1, -0.37], [2.1, -0.42]], "other_bands'_tops_eV": ["0.27"], "moved_with_spin": false, "rise_in_the_cell's_pressure_from_start_to_top_GPa": -0.11, "estimated_change_at_a_relaxed_volume_eV": {"barrier": 0.01}}, "notes_on_the_results": {"doubts": ["At the end, the guest lies over 1 Å from its place in the hop of the host's own atom."]}}, {"hop": 4, "cell": 3, "between_sites_of": "Ta", "no_barrier": "From both sites the guest relaxed to within 1 Å of one place, so it makes no hop between them.", "no_binding": "Beside the vacancy the guest led to an arrangement that is lower for the host's own atom too, and that gain would count as binding.", "doubts": ["Some of these results are doubtful; see the notes after them."], "substitution_energy_eV": {"r²SCAN": 2.42, "PBEsol": 2.16, "RPBE": 2.16}, "barrier_of_the_host's_own_atom_eV": {"r²SCAN": 1.68, "PBEsol": 1.61, "RPBE": 1.57}, "in_r²SCAN": {"with_no_vacancy": {"distance_from_the_site_Å": 0.2, "neighbours": {"N": {"count": 2, "shortest_Å": 2.35, "mean_Å": 2.36}, "Si": {"count": 1, "shortest_Å": 2.66, "mean_Å": 2.66}, "Ta": {"count": 6, "shortest_Å": 2.7, "mean_Å": 3.05}}, "charge_e": 0.25, "volume_Å³": 19.4, "moment_μB": 0.0}, "at_the_start": {"neighbours": {"Si": {"count": 2, "shortest_Å": 2.66, "mean_Å": 2.74}, "Ta": {"count": 5, "shortest_Å": 2.83, "mean_Å": 3.03}}, "charge_e": -0.37, "volume_Å³": 25.2, "moment_μB": 0.0, "atoms_near": "Si 2.14 -0.26 1.56; Si -2.13 -1.66 -0.82; Ta -1.59 0.36 2.31; Ta 1.26 2.15 1.66; N 2.10 2.15 -0.36; N 1.24 0.33 -2.77; Ta 0.06 -2.03 2.30; Ta -0.20 1.62 -2.61; Si -0.48 -3.06 0.04; Ta 2.02 -2.48 -0.09; N -0.59 3.05 -1.19; Si -1.46 -0.67 -2.99"}}, "notes_on_the_results": {"doubts": ["At the start, a host atom lies over 1 Å from its place in the hop of the host's own atom."]}}], "run_times": ["r²SCAN relaxations and elastic bands in our DFT code, for a hop into a vacancy, 4 runs (109 atoms): 32 to 40 s each on one H200.", "searches for lower electronic states, and single points in r²SCAN, PBEsol and RPBE, in our DFT code, 7 runs (109 to 110 atoms): 40 to 133 s each on one H200.", "a search for paths on the learned potential PET-MAD-S 1.6, 4 runs (109 atoms): 326 to 437 s each on 4 vCPUs (Intel Xeon).", "r²SCAN relaxations and elastic bands in our DFT code, for a hop into a vacancy, 4 runs (109 atoms): 26 to 51 s each on one H100.", "searches for lower electronic states, and single points in r²SCAN, PBEsol and RPBE, in our DFT code, 8 runs (109 to 110 atoms): 40 to 118 s each on one H100.", "r²SCAN relaxations in our DFT code, of a guest on the host's site, 4 runs (110 atoms): 227 to 450 s each on 8 vCPUs (AMD EPYC, Intel Xeon).", "r²SCAN relaxation of an element's crystal in our DFT code, 2 runs (1 to 2 atoms): 11 to 18 s each on 8 vCPUs (AMD EPYC).", "PBEsol relaxation of an element's crystal in our DFT code, 2 runs (1 to 2 atoms): 8 to 12 s each on 8 vCPUs (AMD EPYC).", "RPBE relaxation of an element's crystal in our DFT code, 2 runs (1 to 2 atoms): 9 to 16 s each on 8 vCPUs (AMD EPYC)."]}